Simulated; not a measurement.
{"formula": "Ba5SrS6", "space_group": "C2/m", "property": "lattice thermal conductivity", "of": {"temperature_K": 300}, "method": {"name": "the phonons' Boltzmann equation with three-phonon, four-phonon and isotope scattering, and wave-like tunnelling between branches, on forces from r²SCAN+rVV10", "program": "The DFT code, phono3py 4.13 and FourPhonon 1.3, with our own scripts for the force constants", "known_error": "In our test of r²SCAN near 300 K on 44 crystals that are bonded in three dimensions, it lay typically 13% above single crystals' measured values and 50% above polycrystals', and one in ten was off by a factor of 2."}, "notes": ["Ba and Sr are ordered here on sites with like surroundings, over which a real sample may mix them at random. The conductivity is the ordered model's. Scattering by disorder is left out, so the disordered alloy's may be several times lower, above all where it mixes unlike masses.", "The conductivity is a mean over directions, for the perfect lattice as it is at 0 K, whether or not that survives to this temperature.", "The force constants were fitted to the forces in 118 randomly displaced supercells, with Born charges found by perturbation theory with r²SCAN.", "The strongest bonds set the cubic forces' share, which says little of a loosely held atom.", "The carriers' medians are weighted by the heat that each mode carries, and that of the free path needn't be the product of the other two. These medians follow whichever modes still carry the heat, so more scattering can raise them.", "Branches are counted from the lowest at each wavevector.", "The phonons' mesh has 810 wavevectors, and a listed mode's share of the heat is that of all its equivalent wavevectors together. The modes nearest Γ also stand for the longer waves that the mesh misses, so their shares, and those of the lowest frequencies, depend on the mesh.", "Tunnelling between branches is in the conductivity, and is left out of the shares of the heat and of the medians.", "This cell is nearly made up of copies of a smaller one, whose branches it folds together, so tunnelling's share isn't settled. In our test, on structures that a learned potential relaxed and with its forces, practically pure MgO, Si and AlN in cells of 16 to 64 atoms got 11 to 25% less conductivity than in their own cells, and up to 22% of it counted as tunnelling, against under 1%.", "An element's sites are numbered in the order in which the structure lists them.", "Wavevectors q are in the reciprocal axes of the conventional cell. After ≡ comes the shortest equivalent one.", "The remaining notes are on the crystal's structure and ground state.", "The gap in r²SCAN+rVV10 is typically 20 to 30% too narrow, by our tests."], "values": {"conductivity_W_per_m_K": 4.8, "conductivity_by_axis_W_per_m_K": {"a": 4.9, "b": 4.7, "c": 5.0}, "principal_conductivities_W_per_m_K": [4.7, 4.7, 5.0], "isotopically_pure_conductivity_W_per_m_K": 4.8, "conductivity_in_100_nm_grains_W_per_m_K": 2.5, "conductivity_by_axis_within_one_100_nm_grain_W_per_m_K": {"a": 2.6, "b": 2.4, "c": 2.6}, "frequency_below_which_heat_is_carried_in_100_nm_grains_cm-1": {"50%": 53, "90%": 112}, "percent_of_heat_by_the_lowest_three_branches_in_100_nm_grains": 67, "lattice_thermal_diffusivity_mm2_per_s": 3.9, "isochoric_heat_capacity_MJ_per_m3_K": 1.25, "heat_carriers": {"median_free_path_nm": 88, "median_speed_km_per_s": 2.1, "median_lifetime_ps": 35, "percent_of_heat_capacity_that_carries_half_the_heat": 0.77}, "frequency_below_which_heat_is_carried_cm-1": {"50%": 35, "90%": 86}, "percent_of_heat_by_frequency_cm-1": {"0 to 20": 19, "20 to 40": 36, "40 to 60": 22, "60 to 80": 11, "80 to 100": 5, "100 to 120": 3, "over 120": 4}, "percent_of_heat_by_branch": {"1": 41, "2": 19, "3": 22, "4": 2, "5": 2, "6": 1, "7 to 36": 13}, "modes_that_carry_the_most_heat": [{"branch": 3, "at": "q = (0, 0, 1/9)", "equivalent_wavevectors": 2, "frequency_cm-1": 21, "speed_km_per_s": 4.2, "lifetime_ps": 210, "percent_of_heat": 3.8}, {"branch": 3, "at": "q = (1/9, 0, 0)", "equivalent_wavevectors": 2, "frequency_cm-1": 21, "speed_km_per_s": 4.1, "lifetime_ps": 200, "percent_of_heat": 3.6}, {"branch": 1, "at": "q = (0, 1/5, 0)", "equivalent_wavevectors": 2, "frequency_cm-1": 11, "speed_km_per_s": 2.1, "lifetime_ps": 710, "percent_of_heat": 3.5}, {"branch": 2, "at": "q = (1/9, 0, −1/9)", "equivalent_wavevectors": 2, "frequency_cm-1": 12, "speed_km_per_s": 2.1, "lifetime_ps": 620, "percent_of_heat": 2.9}, {"branch": 1, "at": "q = (0, 1/5, 1/9)", "equivalent_wavevectors": 4, "frequency_cm-1": 15, "speed_km_per_s": 2.2, "lifetime_ps": 310, "percent_of_heat": 2.7}, {"branch": 1, "at": "q = (1/9, 1/5, 0)", "equivalent_wavevectors": 4, "frequency_cm-1": 15, "speed_km_per_s": 2.2, "lifetime_ps": 290, "percent_of_heat": 2.5}, {"branch": 1, "at": "q = (1/9, 0, −1/9)", "equivalent_wavevectors": 2, "frequency_cm-1": 12, "speed_km_per_s": 2.1, "lifetime_ps": 540, "percent_of_heat": 2.5}, {"branch": 3, "at": "q = (0, 1/5, 0)", "equivalent_wavevectors": 2, "frequency_cm-1": 22, "speed_km_per_s": 4.3, "lifetime_ps": 87, "percent_of_heat": 1.8}], "heat_capacity_weighted_anharmonic_linewidth_percent_of_frequency": 2.2, "cubic_forces_at_classical_thermal_displacements_percent_of_harmonic": 19, "four_phonon_percent_of_heat_carrying_phonons_scattering": 6, "tunnelling_percent_of_conductivity": null}, "structure": {"cell": {"a": 7.757, "b": 13.432, "c": 7.753, "beta": 109.51}, "sites": [["Ba", "2a", 0, 0, 0], ["Ba", "4g", 0, 0.3328, 0], ["Ba", "4h", 0, 0.1666, 0.5], ["Sr", "2d", 0, 0.5, 0.5], ["S", "4i", 0.2572, 0, 0.7452], ["S", "8j", 0.2439, 0.3378, 0.7451]], "relaxed_in": "r²SCAN+rVV10", "starting_structure": "a calculated one from the Alexandria database"}, "ground_state": {"method": "r²SCAN+rVV10", "program": "dft", "energy_above_hull_meV_per_atom": 10, "magnetic_order": "none"}, "notes_on_the_results": {"notes": ["The direction of the lowest principal value lies along b.", "The conductivity would be 6% higher without four-phonon scattering, and unchanged in the relaxation-time approximation.", "Our own correction for the longest sound waves, which phono3py's mesh samples poorly, gives 13% of the conductivity.", "The grains' walls are taken to scatter every phonon. The conductivity in grains includes 0.20 W/(m K) of tunnelling, which was calculated again with the walls' scattering added to the modes' widths. The values by axis within one grain include tunnelling.", "Tunnelling isn't calculated again for the mean values without four-phonon scattering and with one isotope of each element, but is held at 0.20 W/(m K).", "By the fitted force constants, the lowest optical mode at Γ is 77 cm⁻¹, with 92% of its kinetic energy on Ba (44% on Ba1 and 27% on Ba3); and the lowest mode of the waves that double the cell, at the zone-boundary point q = (1, 0, 0) ≡ (0, 1, 0), is 50 cm⁻¹, with 86% of its kinetic energy on Ba (44% on Ba3 and 42% on Ba2) and 14% on S (14% on S2). A mode can be low because its atoms are heavy, so these shares needn't show which atom is held most loosely.", "A separate calculation of its harmonic spectrum, by frozen waves, found no imaginary mode at its own wavevectors."]}, "run_times": {"this_property": ["Drawing of randomly displaced supercells: 1 s on 4 vCPUs (AMD EPYC).", "r²SCAN+rVV10 single point, 122 runs: from 7 s (36 atoms, 2×2×2 k-mesh) to 30 s (60 atoms, 12 k-points) on 16 vCPUs (AMD EPYC), summing to 28 min.", "r²SCAN DFPT permittivity and Born charges with their ground state (12 atoms, 36 k-points, further k-points of its own for the field's response): 22 s on 16 vCPUs (AMD EPYC).", "phono3py and FourPhonon, phonon Boltzmann transport with three-phonon scattering and randomly sampled four-phonon processes, after a fit of force constants to given forces (12 atoms, 810 three-phonon q-points): 6.3 min on 16 vCPUs (AMD EPYC).", "Together these used 9.2 vCPU-hours."]}}